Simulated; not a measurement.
{"formula": "Fr2LiCeI6", "space_group": "Fm-3m", "property": "refractive index and optical absorption", "method": {"name": "r²SCAN+U by independent particles, moved to HSE06's gap, without excitons, local fields, phonons or spin–orbit coupling", "program": "dft", "known_error": "We have no test on magnets, and in our tests on 54 other crystals with direct gaps over 1.2 eV, it missed the refractive index measured below the gap by 3% on average."}, "notes": ["In a magnet one shift for all transitions is crude, and those within an ion's own shell, which colour many such crystals, are missing. If p, d or f levels of I form a band edge, spin–orbit coupling mixes them, which can brighten a weak or forbidden transition, though not one that parity forbids. r²SCAN+U misplaces the f levels of Ce, so the transitions from or to them are unreliable.", "Spin–orbit coupling, which is left out, splits a partly filled f shell, and may change the gap and this spectrum markedly.", "The onsets share the error of HSE06's gap. We have no test on such magnets, and in our tests on 44 magnetic insulators of 3d metals HSE06 missed the measured gap by 0.7 eV on average.", "The remaining notes are on the crystal's structure and ground state.", "Nearly all the compounds of Fr from which the hull is built are copies of like elements' compounds, so a missing competing phase is likelier than usual.", "In our tests on UO₂, CeO₂ and CeF₃, the gap in r²SCAN+U was about 1 to 3 eV too narrow (against the measured gaps in Chen and Kaltsoyannis, J. Phys. Chem. C 126, 11426, 2022; Lukens et al., Chemical Science, 2023; and Itoh et al., Journal of Luminescence, 2009).", "r²SCAN+U can choose the wrong magnetic order, or give one to a crystal that really has none."], "caution": "The crystal's structure or ground state is in some doubt; see the notes after the results.", "values": {"refractive_index_at_long_wavelengths": 1.81, "electronic_permittivity": 3.28, "refractive_index_at_589_nm": 1.85, "abbe_number": 31, "onset_of_direct_absorption_at_1_per_μm_eV": 4.56, "onset_above_band_gap_eV": 0.5, "onset_of_direct_absorption_at_10_per_μm_eV": 5.82, "direct_absorption_at_589_nm_per_μm": 0, "efficiency_of_an_ideal_solar_cell_0.5_μm_thick_by_direct_absorption_percent": 0.0}, "structure": {"cell": {"a": 12.239}, "sites": [["Fr", "8c", 0.25, 0.25, 0.25], ["Li", "4a", 0, 0, 0], ["Ce", "4b", 0.5, 0.5, 0.5], ["I", "24e", 0.2446, 0, 0]], "relaxed_in": "r²SCAN+U (U = 1 eV on Ce)", "starting_structure": "a guess, made by putting other elements into another crystal's structure, with its cell estimated from like compounds, by learned potentials and a fit to DFT's volumes"}, "ground_state": {"method": "r²SCAN+U", "program": "dft", "energy_above_hull_meV_per_atom": 0, "magnetic_order": "ferromagnetic", "kind_of_order_is_decided_in_this_method": false}, "notes_on_the_results": {"notes": ["Every transition is moved up by 1.98 eV, which makes the least direct gap 4.06 eV, as in HSE06. That is also its band gap.", "The transition across r²SCAN+U's least direct gap, at L, is forbidden or nearly so: its Kane energy 2|p|²/m is under 0.01 eV. The first transition at that point whose mean Kane energy is 1 eV or more lies 2.00 eV higher.", "Direct absorption that is under 1 per μm, but can still matter in a thick piece, begins at the least direct gap of 4.06 eV.", "Up to 11 eV, the mean ε₂, smoothed by 0.1 eV, has peaks of 4.3 at 6.4 eV and 6.0 at 8.7 eV.", "The remaining notes are on the crystal's structure and ground state.", "The competing phase LiI in space group P6_3mc has its ions in tetrahedra, and isn't the usual form, which is rock salt.", "The magnetic order is undecided, since the lowest states are too close to rank with confidence. The spins lie 8.7 Å or more apart and hardly couple, so they would be paramagnetic at all but the lowest temperatures."]}, "run_times": {"this_property": ["HSE06 single point with band energies (10 atoms, 16 k-points, bands at 2 k-points, spin-polarised): 1.8 min on 32 vCPUs (Intel Xeon).", "r²SCAN+U single point with independent-particle optics, 2 runs (10 atoms, 128 k-points, spin-polarised): 2.2 min (1 k-point for the optics, 36 empty bands) and 32 min (87 empty bands, k·p interpolation between the k-points) on 4 vCPUs (AMD EPYC).", "Together these used 3.2 vCPU-hours."]}}